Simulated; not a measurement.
{"formula": "LaY2MgC", "space_group": "P4/mmm", "property": "magnetic ground state among collinear orders", "method": {"name": "r²SCAN", "program": "dft", "known_error": "On metals with no moment on V to Ni or in an f shell in our tests, it told rightly whether a magnet has a net moment or is an antiferromagnet in 4 of 7, gave moments to 7 of 18 that have no magnetic order, and made weak magnets' moments several times too large. Its competing phases and elements may have used any of our builds. Put on one zero, their energies agreed within 0.13 meV per atom in nine of ten, but about one magnetic run in fifty ended in another state."}, "notes": ["The moments are spins alone, and a site's is that within a sphere whose radius is about 0.4 of its atom's shortest bond."], "caution": "Some of these results are doubtful; see the notes after them.", "structure": {"cell": {"a": 4.976, "c": 5.377}, "sites": [["La", "1a", 0, 0, 0], ["Y", "2e", 0, 0.5, 0.5], ["Mg", "1c", 0.5, 0.5, 0], ["C", "1b", 0, 0, 0.5]], "relaxed_in": "r²SCAN", "starting_structure": "a calculated one from the Alexandria database"}, "values": {"magnetic_order": "antiferromagnetic", "kind_of_order_is_decided_in_this_method": true, "net_moment_μB_per_formula_unit": 0.0, "site_moments_μB": {"La": [0.07, -0.07]}, "list_of_orders": [{"order": "the ground state's order (spins opposed in all of the La–La pairs at 4.98 Å and all at 5.36 Å)", "energy_meV_per_magnetic_atom": -2.6}, {"order": "parallel spins", "energy_meV_per_magnetic_atom": 0}, {"order": "spins opposed in none of the La–La pairs at 4.98 Å and all at 5.36 Å", "energy_meV_per_magnetic_atom": 3.5}]}, "ground_state": {"method": "r²SCAN", "program": "dft", "energy_above_hull_meV_per_atom": 76}, "notes_on_the_results": {"notes": ["By their coarse meshes of k-points, the list's energies can be several meV off.", "Spins are opposed in all of the La–La pairs at 4.98 Å and in all at 5.38 Å. Each spin is spread over several atoms or lies between them. The spin density's absolute value adds up to 0.74 μB per formula unit, and the moments within atomic spheres, without their signs, to 0.07. The state that counts as parallel spins has a net moment of 0.63 μB per formula unit. DFT often gives a metal weak moments that the real one lacks, so this one's may not be real.", "This is the lowest state found from ten collinear starts. The list's distances and energies, per La, are from rougher runs with fewer k-points, on the structure relaxed from parallel spins. With the two compared states relaxed and with the full k-points, this state lies 12.5 meV per La below parallel spins. Most of the moment lies outside the spheres of the atoms that count as magnetic, so these energies aren't couplings between those atoms' spins. The list leaves out the starts that lost their opposed spins, or that were compared only on other k-points. On the structure relaxed from parallel spins, this order lies 12.0 meV per La below them with the full k-points, and 10.1 below them with a finer mesh."]}}